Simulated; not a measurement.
{"material": "amorphous Zr₀.₈Hf₀.₂O₁.₄₅N₀.₃₆ on SiGe", "family": "amorphous insulators on silicon, germanium and other cubic channels", "design": {"channel": "SiGe", "host": "Zr", "guest": "Hf", "share": 0.2, "nitrogen": 0.2}, "what": "one cell of amorphous Zr₀.₈Hf₀.₂O₁.₄₅N₀.₃₆", "formula": "Hf7Zr28N12O52", "method": "Quenched from the melt with the learned potential PET-MAD, which also gave the vibrations, and relaxed with its cell in r²SCAN (our DFT code). The gap with vibrations is from one snapshot, so its difference from the gap at rest is noisy. A gap is at Γ. It passes over one filled level for every 20 anions, and up to as many empty ones that are spread over fewer than ten atoms. The optical permittivity is from r²SCAN in VASP.", "check_against_measurements": {"summary": "This method failed its check, against internal photoemission from one group on 12 channels and photoemission from seven groups on silicon. Between channels, a change in the insulator's conduction edge over the channel's valence edge was 0.68 eV off (root mean square), where 0.5 was allowed and predicting no change gives 0.70. A change of insulator was 0.69 eV off for electrons, against 0.64, and 0.87 for holes, against 0.92. Without silica, both were about twice as far off as predicting no change. Against internal photoemission, the conduction edges of insulators other than silica lay 0.5 eV too low on silicon, on average, and 0.5 eV too high on germanium. Barriers for holes were 0.7 eV too high on average, and Al₂O₃'s and HfO₂'s on silicon 0.9 to 2.3 eV too high. Nine of the alloy channels weren't compared, SiGe among them. The channel's gap, which the barrier for electrons subtracts, is unchecked, as are the density, the permittivity and the bonds.", "properties": {}}, "caveats": ["By our own rule, a cell is partly crystallised if its cations' strongest Bragg peak is over half a perfect crystal's. Glassy ones have 0.15 to 0.4 of it, and some lie between.", "The hybrid's gaps of these glasses can miss those of real films by about 2 eV either way. Silica's is 9.9 eV against a measured 8.9 (Afanas'ev and Stesmans, 2000)."], "quench_ps": 13.8, "partly_crystallised": false, "density_g_cm3": 6.202, "optical_permittivity_zz": 5.154, "gap_ev": {"r2scan": 3.146, "hse06": 3.974, "dielectric_dependent_pbe0": 4.277, "dielectric_dependent_pbe0_with_vibrations": 4.411}, "cations": {"Hf": {"anions_around": 6.286, "median_bond_angstrom": 2.116}, "Zr": {"anions_around": 6.429, "median_bond_angstrom": 2.146}}, "largest_force_left_ev_angstrom": 0.059, "structure_from_learned_potential": {"lattice_angstrom": [[10.895, 0.0, 0.0], [0.0, 10.895, 0.0], [0.0, 0.0, 10.895]], "sites_fractional": [["O", 0.1583, 0.251, 0.6575], ["Zr", 0.238, 0.8894, 0.9026], ["N", 0.027, 0.4545, 0.7902], ["O", 0.9646, 0.0098, 0.3544], ["Zr", 0.7263, 0.5128, 0.0009], ["Zr", 0.9879, 0.031, 0.7188], ["N", 0.6486, 0.882, 0.8057], ["Zr", 0.925, 0.8355, 0.4363], ["O", 0.7987, 0.2078, 0.2473], ["O", 0.363, 0.338, 0.7358], ["Zr", 0.8808, 0.2318, 0.0856], ["O", 0.8839, 0.4071, 0.0057], ["O", 0.2311, 0.5155, 0.0326], ["O", 0.0116, 0.0965, 0.078], ["N", 0.2645, 0.5593, 0.7061], ["Zr", 0.7359, 0.7635, 0.1921], ["Zr", 0.6237, 0.2489, 0.9179], ["Zr", 0.0422, 0.3782, 0.3466], ["N", 0.3274, 0.5612, 0.4628], ["Zr", 0.4786, 0.599, 0.3554], ["O", 0.8875, 0.6715, 0.8065], ["O", 0.6484, 0.5097, 0.4285], ["Zr", 0.6937, 0.3875, 0.2772], ["Hf", 0.9789, 0.3361, 0.6448], ["N", 0.7844, 0.1545, 0.9522], ["O", 0.8092, 0.4272, 0.6028], ["O", 0.5728, 0.7673, 0.2954], ["O", 0.521, 0.7021, 0.5057], ["O", 0.3529, 0.6238, 0.2068], ["Zr", 0.3937, 0.4508, 0.1079], ["O", 0.4967, 0.6693, 0.7865], ["O", 0.8429, 0.7008, 0.3339], ["Hf", 0.287, 0.9608, 0.6139], ["N", 0.1849, 0.0677, 0.2545], ["N", 0.0924, 0.785, 0.3069], ["N", 0.9627, 0.2301, 0.4632], ["O", 0.6439, 0.4351, 0.848], ["O", 0.913, 0.1906, 0.7283], ["O", 0.7454, 0.7504, 0.5427], ["Zr", 0.1183, 0.1127, 0.4289], ["Zr", 0.5644, 0.0361, 0.7071], ["Zr", 0.154, 0.6553, 0.442], ["Hf", 0.0648, 0.4418, 0.9698], ["O", 0.2081, 0.2914, 0.4046], ["O", 0.5087, 0.4897, 0.6401], ["N", 0.5493, 0.0787, 0.9328], ["Zr", 0.463, 0.0115, 0.0779], ["O", 0.7101, 0.5649, 0.1807], ["Zr", 0.6099, 0.861, 0.4595], ["Zr", 0.2637, 0.2046, 0.8065], ["O", 0.1043, 0.9867, 0.5652], ["O", 0.3165, 0.2944, 0.1843], ["O", 0.2896, 0.0675, 0.9938], ["O", 0.1223, 0.5395, 0.2893], ["O", 0.3105, 0.0804, 0.4705], ["O", 0.8683, 0.4504, 0.3437], ["O", 0.4815, 0.1, 0.2395], ["Zr", 0.8211, 0.5729, 0.48], ["Hf", 0.2859, 0.4071, 0.5721], ["O", 0.6151, 0.2229, 0.7204], ["O", 0.6795, 0.2672, 0.4295], ["O", 0.6661, 0.0407, 0.5427], ["Hf", 0.956, 0.7674, 0.9593], ["O", 0.8787, 0.9393, 0.5959], ["O", 0.3929, 0.8417, 0.0041], ["O", 0.6157, 0.8893, 0.0818], ["O", 0.3276, 0.8357, 0.7557], ["Hf", 0.0443, 0.9415, 0.1938], ["Zr", 0.456, 0.4841, 0.8199], ["O", 0.1537, 0.2781, 0.9391], ["O", 0.4739, 0.9178, 0.5812], ["O", 0.1115, 0.7571, 0.8429], ["O", 0.4395, 0.3436, 0.9582], ["O", 0.5152, 0.5733, 0.0012], ["Zr", 0.6176, 0.3561, 0.584], ["N", 0.9013, 0.9196, 0.8454], ["Zr", 0.1827, 0.183, 0.1104], ["O", 0.1671, 0.0247, 0.7873], ["Zr", 0.079, 0.6164, 0.7188], ["O", 0.5044, 0.4278, 0.2619], ["O", 0.3859, 0.0842, 0.7253], ["O", 0.2554, 0.7914, 0.5326], ["O", 0.1319, 0.8346, 0.0586], ["O", 0.4421, 0.3069, 0.4926], ["Zr", 0.384, 0.6865, 0.628], ["Zr", 0.548, 0.757, 0.9362], ["Zr", 0.17, 0.6631, 0.1593], ["Zr", 0.8014, 0.1175, 0.4165], ["O", 0.0505, 0.3239, 0.1626], ["Hf", 0.3774, 0.2067, 0.3498], ["O", 0.0891, 0.4638, 0.528], ["O", 0.7329, 0.7047, 0.9913], ["N", 0.9898, 0.6865, 0.5496], ["O", 0.0149, 0.6131, 0.0515], ["O", 0.7544, 0.9266, 0.3521], ["Zr", 0.7488, 0.974, 0.9622], ["O", 0.6723, 0.3452, 0.0865], ["Zr", 0.802, 0.8087, 0.7185], ["N", 0.8761, 0.8727, 0.1047]]}, "structure_after_r2scan": {"lattice_angstrom": [[10.772, 0.183, -0.277], [0.183, 10.973, -0.01], [-0.277, -0.01, 10.891]], "sites_fractional": [["O", 0.1178, 0.212, 0.6933], ["Zr", 0.2481, 0.8852, 0.9163], ["N", 0.034, 0.4581, 0.7894], ["O", 0.9662, 0.0126, 0.3494], ["Zr", 0.6983, 0.5077, 0.9938], ["Zr", 0.9914, 0.055, 0.7137], ["N", 0.6584, 0.8956, 0.7991], ["Zr", 0.9176, 0.8453, 0.4322], ["O", 0.7898, 0.2124, 0.2499], ["O", 0.3293, 0.3354, 0.7178], ["Zr", 0.8797, 0.2335, 0.0945], ["O", 0.8711, 0.4066, 0.0086], ["O", 0.2197, 0.4865, 0.0537], ["O", 0.0101, 0.0953, 0.0867], ["N", 0.2805, 0.5713, 0.7071], ["Zr", 0.7342, 0.753, 0.173], ["Zr", 0.6129, 0.242, 0.919], ["Zr", 0.0435, 0.3827, 0.3545], ["N", 0.3351, 0.5759, 0.4557], ["Zr", 0.4814, 0.6121, 0.3409], ["O", 0.8945, 0.6885, 0.7992], ["O", 0.6455, 0.5207, 0.4276], ["Zr", 0.6923, 0.3925, 0.2813], ["Hf", 0.9777, 0.3381, 0.6446], ["N", 0.7856, 0.1601, 0.9535], ["O", 0.8096, 0.4461, 0.6069], ["O", 0.5753, 0.7711, 0.274], ["O", 0.5176, 0.726, 0.4845], ["O", 0.3512, 0.6214, 0.1934], ["Zr", 0.3982, 0.4341, 0.1028], ["O", 0.5247, 0.6527, 0.7781], ["O", 0.8416, 0.7071, 0.3281], ["Hf", 0.2855, 0.9598, 0.6327], ["N", 0.1941, 0.0623, 0.263], ["N", 0.0937, 0.7869, 0.3115], ["N", 0.9709, 0.2368, 0.4598], ["O", 0.6307, 0.4217, 0.8371], ["O", 0.8743, 0.2001, 0.6912], ["O", 0.7462, 0.7699, 0.5313], ["Zr", 0.1198, 0.1116, 0.4315], ["Zr", 0.5636, 0.0417, 0.6949], ["Zr", 0.1542, 0.6662, 0.4468], ["Hf", 0.052, 0.4359, 0.9708], ["O", 0.2185, 0.2888, 0.4047], ["O", 0.4929, 0.4775, 0.6281], ["N", 0.549, 0.0754, 0.9501], ["Zr", 0.472, 0.0038, 0.0954], ["O", 0.7038, 0.5608, 0.1767], ["Zr", 0.5884, 0.8908, 0.4281], ["Zr", 0.2665, 0.2046, 0.8226], ["O", 0.1023, 0.9886, 0.5683], ["O", 0.3525, 0.2555, 0.1855], ["O", 0.2927, 0.0612, 0.0075], ["O", 0.12, 0.5423, 0.2983], ["O", 0.3058, 0.0789, 0.4923], ["O", 0.8671, 0.4579, 0.3499], ["O", 0.4919, 0.0362, 0.2928], ["Zr", 0.8147, 0.5895, 0.4776], ["Hf", 0.3097, 0.4129, 0.546], ["O", 0.6063, 0.2216, 0.7209], ["O", 0.6929, 0.2791, 0.4411], ["O", 0.649, 0.0527, 0.5302], ["Hf", 0.9728, 0.7743, 0.9489], ["O", 0.8771, 0.9623, 0.5865], ["O", 0.4063, 0.8423, 0.0212], ["O", 0.6306, 0.8913, 0.0738], ["O", 0.3681, 0.8379, 0.7818], ["Hf", 0.049, 0.9396, 0.1955], ["Zr", 0.4322, 0.4778, 0.81], ["O", 0.137, 0.2657, 0.9477], ["O", 0.4705, 0.9196, 0.5831], ["O", 0.132, 0.752, 0.8448], ["O", 0.4094, 0.3248, 0.9388], ["O", 0.4906, 0.5459, 0.9901], ["Zr", 0.6335, 0.3599, 0.5981], ["N", 0.9137, 0.933, 0.8395], ["Zr", 0.1865, 0.1807, 0.1201], ["O", 0.1775, 0.0112, 0.794], ["Zr", 0.091, 0.6145, 0.7173], ["O", 0.5031, 0.4345, 0.2636], ["O", 0.387, 0.0886, 0.7347], ["O", 0.2518, 0.7916, 0.559], ["O", 0.1395, 0.8305, 0.0649], ["O", 0.4538, 0.2944, 0.486], ["Zr", 0.4058, 0.6902, 0.623], ["Zr", 0.5434, 0.7837, 0.9012], ["Zr", 0.1667, 0.6512, 0.1627], ["Zr", 0.8024, 0.1226, 0.4257], ["O", 0.0511, 0.3188, 0.1745], ["Hf", 0.3836, 0.1777, 0.362], ["O", 0.1036, 0.4573, 0.5359], ["O", 0.7056, 0.6917, 0.9797], ["N", 0.9909, 0.6911, 0.55], ["O", 0.0163, 0.6131, 0.0408], ["O", 0.753, 0.942, 0.3535], ["Zr", 0.76, 0.9798, 0.9623], ["O", 0.6463, 0.3451, 0.0857], ["Zr", 0.8111, 0.8265, 0.706], ["N", 0.8812, 0.8639, 0.0942]]}, "run_times": ["r²SCAN and HSE06 on the channel's crystal in our DFT code (8 atoms): 40 s on 16 vCPUs (AMD EPYC).", "melt, quench and vibrations of the glass with PET-MAD, 6 runs (99 atoms): 748 to 872 s each on 4 vCPUs (Intel Xeon).", "r²SCAN relaxation of the glass in our DFT code, 6 runs (99 atoms): 153 to 551 s each on 16 vCPUs (AMD EPYC, Intel Xeon).", "levels of the glass in our DFT code, once with HSE06 and twice with dielectric-dependent PBE0, 6 runs (99 atoms): 243 to 441 s each on 16 vCPUs (AMD EPYC).", "melt and quench of the insulator on the channel with PET-MAD, 10 runs (218 atoms): 1,100 to 1,561 s each on 16 vCPUs (AMD EPYC).", "r²SCAN relaxation of the stack in our DFT code, 10 runs (218 atoms): 206 to 440 s each on 16 vCPUs (AMD EPYC, Intel Xeon)."]}